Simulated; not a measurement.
{"formula": "U3ScSb5", "space_group": "P6_3/mcm", "property": "relaxed structure and formation energy", "method": {"name": "r²SCAN+rVV10", "program": "dft", "known_error": "On compounds of Pa to Cm in our tests, with or without rVV10, it missed over 50 measured formation enthalpies by 0.07 to 0.08 eV per atom and 147 volumes by 2.2% on average. Its competing phases and elements may have used any of our builds. Put on one zero, their energies agreed within 0.13 meV per atom in nine of ten, but about one magnetic run in fifty ended in another state."}, "notes": ["A learned potential took the relaxation's first steps, and DFT finished it. No distortion of lower symmetry was looked for, except any that an order of spins or orbitals brings, so the crystal may be unstable against one.", "The values with spin–orbit coupling rest on a further run, with no atom moved and the spins started along c. All the others leave it out. With Pa to Cm we haven't tested the coupling's effect on the formation energy against measurement, and it can differ much between functionals and between programs.", "The hull is built from a list of measured and predicted phases of these elements, in the same method. Most of those were relaxed by a learned potential and then loosely by DFT, which in a few left the potential's cell as it was.", "In our tests the cohesive energies of 22 transition metals missed by 0.4 eV per atom on average, and a compound carries its elements' errors in proportion.", "In our tests the cohesive energies of Th to Cm missed by up to 1 eV per atom.", "The states at the Fermi level are averaged over about 0.1 eV.", "A label such as Sb1 counts that element's sites, in the structure's order.", "Our list of phases has no other structure of this formula, so none was compared.", "A partly filled 5f shell has several states in r²SCAN, and a calculation can end in one that is up to 0.1 eV per atom above the lowest, with another gap and another ranking of the magnetic orders. In our tests, r²SCAN's volumes for metals with moments on uranium ran from 4% too small to 7% too large.", "The moments on uranium are the spins alone, without the orbital moment, which opposes the spin and is usually as large or larger. The real moments on uranium, and their order, may be quite different, and in many such metals they vanish.", "Uranium has no stable isotope, so this crystal is radioactive.", "DFT can miss strong correlation in the 5f bands of uranium, so the real states at the Fermi level may be quite different.", "r²SCAN+rVV10 can give a metal moments that are too large, or that the real one lacks, and can choose the wrong order."], "caution": "Some of these results are doubtful; see the notes after them.", "values": {"formation_energy_eV_per_atom": -0.766, "energy_above_hull_meV_per_atom": 0, "cohesive_energy_eV_per_atom": 4.79, "band_gap_eV": 0.0, "states_at_fermi_level_per_eV_per_atom": 0.59, "unenhanced_sommerfeld_coefficient_mJ_per_K2_per_mol_of_atoms": 1.39, "density_g_per_cm3": 9.73, "volume_Å3_per_atom": 25.95, "magnetic_order": "ferromagnetic", "kind_of_order_is_decided_in_this_method": false, "net_moment_μB_per_formula_unit": 7.61, "formation_energy_with_spin_orbit_eV_per_atom": -0.762, "band_gap_with_spin_orbit_eV": 0.0, "states_at_fermi_level_with_spin_orbit_per_eV_per_atom": 0.65, "dimensions_of_bonding": 3, "is_polar": false, "nearest_neighbours_Å": {"Sc–Sb": 2.93, "Sb–Sb": 3.12, "U–Sb": 3.18}, "neighbours": {"U": "9 Sb at 3.18 to 3.31 Å and 2 U at 3.77 Å", "Sc": "6 Sb at 2.93 Å and 2 Sc at 3.12 Å", "Sb1": "2 Sb at 3.12 Å and 6 U at 3.28 Å", "Sb2": "2 Sc at 2.93 Å and 5 U (2 at 3.18, 1 at 3.22 and 2 at 3.31 Å)"}, "shortest_distances_of_other_pairs_Å": {"U–Sc": 3.92}, "lowest_mixture_of_other_formulas": [{"formula": "U4Sb5", "space_group": "P6_3/mcm", "share_of_atoms": 0.667, "formation_energy_eV_per_atom": -0.635, "structure_is_by_analogy": true}, {"formula": "ScSb", "space_group": "Fm-3m", "share_of_atoms": 0.222, "formation_energy_eV_per_atom": -1.13, "structure_is_from": "the Materials Project"}, {"formula": "USb2", "space_group": "P4/nmm", "share_of_atoms": 0.111, "formation_energy_eV_per_atom": -0.524, "structure_is_from": "the Materials Project"}], "energy_above_that_mixture_meV_per_atom": -33}, "measured": ["Measured at an unlisted temperature: a = 9.215 Å and c = 6.194 Å (Mar et al., Chemistry of Materials, 2006; COD 4001582). The relaxed volume is 2.5% larger. In the measured cell, the relaxed fractional coordinates put every atom within 0.02 Å of its measured place.", "Measured: volume 25.30 Å³/atom (293 K, diffraction)."], "structure": {"cell": {"a": 9.294, "c": 6.244}, "sites": [["U", "6g", 0.3865, 0, 0.25], ["Sc", "2b", 0, 0, 0], ["Sb", "4d", "1/3", "2/3", 0], ["Sb", "6g", 0.7334, 0, 0.25]], "relaxed_in": "r²SCAN+rVV10", "before_relaxation": {"source": "a measured one from the Crystallography Open Database", "space_group": "P6_3/mcm", "cell": {"a": 9.215, "c": 6.194}, "sites": [["U", "6g", 0.3844, 0, 0.25], ["Sc", "2b", 0, 0, 0], ["Sb", "4d", "1/3", "2/3", 0], ["Sb", "6g", 0.7315, 0, 0.25]]}}, "notes_on_the_results": {"notes": ["The formation energy is relative to α-U, hcp Sc (ferromagnetic in r²SCAN+rVV10, unlike the real metal; the moments lower that metal by about 40 meV per Sc atom) and rhombohedral Sb.", "The relaxed crystal is itself among the listed phases, one from the Materials Project, and the Materials Project or the COD lists a sample in its space group.", "The magnetic order is undecided, since the lowest states are too close to rank with confidence."]}, "run_times": {"relaxation_and_ground_state": ["r²SCAN+rVV10 single point (18 atoms, 36 k-points, spin-polarised): 2.4 min on 4 vCPUs (AMD EPYC).", "r²SCAN+rVV10 single point, 19 runs (spin-polarised): from 63 s (18 atoms, 200 k-points, light settings) to 56 min (36 atoms, 144 k-points) on 16 vCPUs (AMD EPYC), summing to 2.4 h.", "r²SCAN+rVV10 relaxation, 6 runs (spin-polarised): from 3.6 min (18 atoms, 96 k-points, 5 steps) to 81 min (36 atoms, 144 k-points, 4 steps) on 16 vCPUs (AMD EPYC), summing to 2.2 h.", "r²SCAN+rVV10 single point (18 atoms, 175 k-points, light settings): 9 s on 16 vCPUs (AMD EPYC).", "r²SCAN+rVV10 single point with band energies (18 atoms, 288 k-points, bands at 72 k-points, spin-polarised): 2.4 min on 16 vCPUs (AMD EPYC).", "r²SCAN+rVV10 single point with density of states (18 atoms, 80 k-points, 640-point k-mesh for the density of states, spin-polarised): 76 s on 16 vCPUs (AMD EPYC).", "r²SCAN+rVV10+SOC single point with density of states (18 atoms, 80 k-points, 640-point k-mesh for the density of states): 1.8 min on 16 vCPUs (AMD EPYC).", "Together these used 76 vCPU-hours."]}}